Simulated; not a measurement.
{"formula": "Ba3Au4Sn4", "space_group": "Immm", "property": "Bader charges", "method": {"name": "r²SCAN, with Bader's analysis of the density", "program": "our DFT code", "known_error": "In our tests on over 100 crystals, our DFT code's and VASP's mean charges of an element differed by 0.01 e in the median, and by about 0.3 e at most, in perchlorates, where our DFT code's match a calculation with all the electrons."}, "notes": ["Sites are numbered by element in the order of the structure's list, and are given only where an element's atoms differ by 0.05 e or more.", "A Bader charge is not an oxidation state: in a salt it's usually smaller, and in an alloy it also counts how the atoms share the space.", "Our own script averages the atoms' charges, and gives any maximum of the density on a bond between two like atoms of a non-metal or metalloid to those atoms.", "Electrons between the atoms, as in an electride, count as an atom's unless the density has a maximum there.", "The values leave out spin–orbit coupling."], "values": {"mean_charges_e": {"Ba": 1.33, "Au": -1.02, "Sn": 0.02}, "charges_of_unlike_sites_e": {"Au1": -0.94, "Au2": -1.09, "Sn1": 0.27, "Sn2": -0.23}, "mean_basin_volumes_Å3": {"Ba": 28.1, "Au": 30.9, "Sn": 28.4}}, "structure": {"cell": {"a": 4.784, "b": 4.784, "c": 28.102}, "sites": [["Ba", "2a", 0, 0, 0], ["Ba", "4j", 0.5, 0, 0.3526], ["Au", "4i", 0, 0, 0.4497], ["Au", "4j", 0.5, 0, 0.1954], ["Sn", "4i", 0, 0, 0.2503], ["Sn", "4j", 0.5, 0, 0.0974]], "relaxed_in": "r²SCAN", "starting_structure": "a calculated one from the Alexandria database"}, "ground_state": {"method": "r²SCAN", "program": "our DFT code", "energy_above_hull_meV_per_atom": 35, "magnetic_order": "none"}, "run_times": {"this_property": ["Our DFT code, r²SCAN single point with Bader charges (11 atoms, 288 k-points): 51 s on 4 vCPUs (AMD EPYC)."]}}